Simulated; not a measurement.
{"formula": "MgMn3Rh4", "space_group": "Pmmm", "property": "magnetic moments under pressure", "method": {"name": "r²SCAN, from cells of slightly less and more volume with the shape and atoms relaxed, at 0 K", "program": "dft", "known_error": "In our tests of r²SCAN on three strongly magnetic metals, the net moment's fall with pressure was within 12% of the measured one in two of them, but three times too small in YFe₂, and in 29 crystals whose d ln m/d ln V was 1 or more, another meta-GGA found no magnetic order in half, and typically differed by a factor of two in the rest."}, "notes": ["r²SCAN can give V, Cr or Mn moments that are too large, or that the real metal lacks, and may then make it far too soft. In one test, on ten metals in which a third or more of the atoms were of those elements and had at least 1 μB, three bulk moduli were 24 to 43% below the measured ones, and the rest within 18%.", "The remaining notes are on the crystal's structure and ground state.", "r²SCAN can give a metal moments that are too large, or that the real one lacks, and can choose the wrong order.", "r²SCAN's large moments on Mn made several metals' volumes over 5% too large in our tests."], "structure": {"cell": {"a": 3.053, "b": 4.276, "c": 8.618}, "sites": [["Mg", "1a", 0, 0, 0], ["Mn", "1c", 0, 0, 0.5], ["Mn", "2r", 0, 0.5, 0.2507], ["Rh", "1f", 0.5, 0.5, 0], ["Rh", "1h", 0.5, 0.5, 0.5], ["Rh", "2s", 0.5, 0, 0.2537]], "relaxed_in": "r²SCAN", "starting_structure": "a calculated one from the Alexandria database"}, "values": {"log_moment_slope_with_log_volume": 0.46, "hydrostatic_bulk_modulus_GPa": 163}, "ground_state": {"method": "r²SCAN", "program": "dft", "energy_above_hull_meV_per_atom": 0, "magnetic_order": "antiferromagnetic"}, "notes_on_the_results": {"notes": ["With 2% less and more volume (steps of 0.02 in ln V), and the shape and atoms relaxed, in the same magnetic order, the pressure changes by +3.43 and −3.09 GPa, which is a bulk modulus of 163 GPa. Each 1% of volume changes a by 0.29%, b by 0.35% and c by 0.36%.", "The integral of the spin density's size, which is 1.72 μB per atom, changes by −0.92% when squeezed and by +0.92% when stretched, so d ln m/d ln V is 0.46."]}, "run_times": {"this_property": ["r²SCAN relaxation in a fixed cell, 8 runs (16 atoms, 396 k-points, spin-polarised): from 27 s (1 step) to 56 s (3 steps) on 16 vCPUs, summing to 5.6 min."]}}